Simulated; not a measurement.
{"formula": "MgZnSe2", "space_group": "Pmn2_1", "property": "point defect", "of": {"defect": "Se on Zn's site"}, "method": {"name": "r²SCAN+rVV10 supercell at one k-point, searched from several starting structures in PBEsol, corrected for its size, and set against HSE06's band edges", "program": "VASP 6.6.1, with our DFT code for the band edges and the permittivity, and pydefect 0.10.1 for the correction", "known_error": "This sort of defect wasn't checked systematically, but donors' levels deeper than 0.1 eV were 0.4 eV from measured ones on average, and anion vacancies' 0.6 eV; formation energies were 0.5 eV off for Schottky and Frenkel pairs, nearly all in halides, and a like calculation of neutral oxygen vacancies was 0.8 eV off."}, "notes": ["Charges from +4 to −2 were calculated, in a supercell of 48 atoms whose images lie 10.0 Å apart. There, at one mean-value k-point, away from Γ, VASP relaxed 29 defect structures with PBEsol, and then, with r²SCAN+rVV10, the best at each charge that the defect held. A relaxation stops, often at its first step in the second functional, once it is predicted to gain under 4 meV more in the first or 8 meV in the second, and that gain is counted. One that runs out of steps may have up to 50 meV left. The size correction (after Kumagai and Oba) uses a static permittivity of 7.8 to 8.0 by axis.", "The remaining notes are on the crystal's structure and ground state.", "The gap in r²SCAN+rVV10 is typically 20 to 30% too narrow, by our tests."], "caution": "Some of these results are doubtful; see the notes after them.", "values": {"host_band_gap_eV": 2.98, "stable_charges": [2, 1, 0, -1, -2], "transition_levels": [{"charges": "+2/+1", "above_valence_band_eV": 0.34, "below_conduction_band_eV": 2.64}, {"charges": "+1/0", "above_valence_band_eV": 0.79, "below_conduction_band_eV": 2.19}, {"charges": "0/-1", "above_valence_band_eV": 2.04, "below_conduction_band_eV": 0.94}, {"charges": "-1/-2", "above_valence_band_eV": 2.34, "below_conduction_band_eV": 0.64}], "formation_energy_with_fermi_level_at_valence_band_top_eV": {"+2": 0.68, "+1": 1.02, "0": 1.81, "-1": 3.85, "-2": 6.19}, "formation_energy_with_fermi_level_in_mid_gap_eV": 1.81, "growth_for_these_energies": {"favours_the_defect": "most", "chemical_potentials_from_elements_at_0_K_eV": {"Se": -0.07, "Zn": -1.59}, "in_equilibrium_with": ["the phases into which the crystal would decompose, in its place", "solid MgSe from the Materials Project", "solid ZnSe from the Materials Project", "solid MgSe₂ from the Materials Project"]}, "opposite_growth": {"chemical_potentials_from_elements_at_0_K_eV": {"Se": -1.66, "Zn": 0.0}, "in_equilibrium_with": ["the phases into which the crystal would decompose, in its place", "elemental Zn", "solid ZnSe from the Materials Project"], "adds_to_formation_energy_eV": 3.18}, "unpaired_electrons": {"+2": 0, "+1": 1, "0": 0, "-1": 1, "-2": 0}, "capture_of_a_carrier": {"charge_before": -1, "captures": "hole", "zero_phonon_line_eV": 2.04, "relaxation_energy_eV": 0.9, "mean_phonon_energy_meV": 17, "huang_rhys_factor": 52.3, "classical_barrier_to_nonradiative_capture_eV": 0.36, "emission_peak_if_radiative_eV": 1.14, "emission_width_at_300_K_eV": 0.52}}, "structure": {"cell": {"a": 4.08, "b": 8.203, "c": 5.783}, "sites": [["Mg", "2a", 0, 0.1315, 0], ["Zn", "2a", 0, 0.6188, 0.004], ["Se", "2a", 0, 0.3832, 0.264], ["Se", "2a", 0, 0.8679, 0.2374]], "relaxed_in": "r²SCAN+rVV10", "starting_structure": "a calculated one from the Alexandria database"}, "ground_state": {"method": "r²SCAN+rVV10", "program": "our DFT code", "energy_above_hull_meV_per_atom": 25, "magnetic_order": "none"}, "notes_on_the_results": {"notes": ["Aligned by the mean electrostatic potential, HSE06's valence-band top lies 0.34 eV below r²SCAN+rVV10's, and its conduction-band bottom 0.16 eV above r²SCAN+rVV10's, whose gap is 2.48 eV with the supercell's settings. Unless it is said below, a deep level stays put while those edges move, so its depth changes by that edge's shift.", "At a charge of +2, it has 4 Se at 2.55 to 2.60 Å, where Zn had 4 Se at 2.46 Å. At a charge of +1, with one unpaired electron and 83% of the atoms' spin on two Se, it has 4 Se at 2.54 to 2.99 Å, where Zn had 4 Se at 2.46 Å, and lies 0.5 Å off the site. At a charge of 0, it has 3 Se at 2.57 to 2.60 Å, where Zn had 4 Se at 2.46 Å (of which 1 Se is now 3.36 Å away), and lies 0.9 Å off the site. At a charge of −1, with one unpaired electron and 56% of the atoms' spin on one Se, it has 3 Se at 2.51 to 3.04 Å and 1 Mg at 2.97 Å, where Zn had 4 Se at 2.46 Å (of which 1 Se is now 3.49 Å away), and lies 1.2 Å off the site. At a charge of −2, it has 2 Se at 2.46 to 2.87 Å, 1 Zn at 2.57 Å and 1 Mg at 2.62 Å, where Zn had 4 Se at 2.46 Å (of which 2 Se are now 3.55 to 3.60 Å away), and lies 1.6 Å off the site, and one Se atom has moved 1.2 Å away from the defect's site.", "These energies put the crystal 25 meV per atom above its competing phases of other formulas, which is within the functional's error, so it is taken as level with them, which narrows the chemical potentials' range or fixes them.", "At a charge of −1 the defect can capture a hole from the valence-band top, which frees 2.04 eV. The atoms then move, by 7.3 amu^½ Å in mass-weighted distance, and give 0.90 eV to phonons, so the emission peaks at 1.14 eV. Of that relaxation, 0.11 eV is the correction for the cell's size, mostly for the ions' polarisation beyond it. The motion and its forces are only those within the cell. By the forces that set off that motion, the phonons' mean energy is 17 meV, and so the Huang–Rhys factor is 52. That makes the band 0.29 eV wide at half its height in the cold, and 0.52 eV at 300 K. The two states' parabolas cross 0.36 eV up, which is the classical barrier to capture without light. Any error in HSE06's gap passes into these energies. Stiff modes rule the phonons' mean energy, so the Huang–Rhys factor is a lower bound. In our tests in GaN, this method's emission peaks were 0.15 to 0.9 eV too low.", "The level (+2/+1) lies inside r²SCAN's own valence band, and would leave the gap if it moved with that edge to HSE06's. Only the nearest neighbours are listed, so longer bonds may be left out. HSE06 often makes so wide a gap too narrow, by a few tenths of an eV or, in the widest, by over 2 eV, so levels may lie further from one edge or both than is given, and one just inside the true gap may be missed. The edges' error also passes into the formation energies of charged states, and of those with a shallow or localised carrier.", "Another form of this crystal is 1 meV per atom lower, so this one may be unstable to a distortion that this supercell can't hold."]}, "run_times": {"this_property": ["Our DFT code, r²SCAN single point, 2 runs (8 atoms): 10 s (48 k-points) and 13 s (210 k-points) on 4 vCPUs.", "Our DFT code, r²SCAN single point with band energies, 3 runs (8 atoms): from 6 s (48 k-points, bands at 4 k-points) to 13 s (48 k-points, bands at 87 k-points) on 4 vCPUs (AMD EPYC), summing to 26 s.", "Our DFT code, HSE06 single point (8 atoms, 64 k-points): 44 s on 16 vCPUs (Intel Xeon).", "Our DFT code, r²SCAN DFPT Γ-point phonons, permittivity and Born charges with their ground state (8 atoms, 80 k-points, 350-point k-mesh for the density and further k-points of its own for the field's response): 2.2 min on 4 vCPUs (AMD EPYC 9R45).", "pydefect, finite-size charge corrections, 28 runs: 2 to 3 s each on 4 vCPUs, summing to 65 s.", "Its runs, timed or not, include those on the perfect crystal, and any on an element, but not those behind its hull of competing phases."]}}